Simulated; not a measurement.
{"formula": "Pd2BiAs", "space_group": "P2_1/c", "property": "relaxed structure and formation energy", "method": {"name": "r²SCAN", "program": "dft", "known_error": "On compounds other than oxides and halides in our tests, it missed measured formation enthalpies by 0.06 eV per atom and volumes by 1.6% on average. Its competing phases and elements may have used any of our builds. Put on one zero, their energies agreed within 0.13 meV per atom in nine of ten, but about one magnetic run in fifty ended in another state."}, "notes": ["The values with spin–orbit coupling rest on a further run, with no atom moved. All the others leave it out. In our tests on four compounds of Pb, formation energies lay 0.12 eV per atom below measured enthalpies on average without the coupling, and 0.03 below with it.", "The hull is built from a list of measured and predicted phases of these elements, in the same method. Most of those were relaxed by a learned potential and then loosely by DFT, which in a few left the potential's cell as it was.", "In our tests the cohesive energies of 22 transition metals missed by 0.4 eV per atom on average, and a compound carries its elements' errors in proportion.", "Without spin–orbit coupling, which lowers free atoms of Tl, Pb, Bi and Po, the cohesive energy is too high.", "The states at the Fermi level are averaged over about 0.1 eV.", "A label such as Pd1 counts that element's sites, in the structure's order.", "The formation energy is relative to fcc Pd (ferromagnetic in r²SCAN, unlike the real metal; the moments lower that metal by about 10 meV per Pd atom), rhombohedral Bi and black As (not its usual form).", "Our list of phases has no other structure of this formula, so none was compared."], "structure": {"cell": {"a": 7.881, "b": 6.928, "c": 5.792, "beta": 90.34}, "sites": [["Pd", "4e", 0.0742, 0.209, 0.0054], ["Pd", "4e", 0.3251, 0.7371, 0.4819], ["Bi", "4e", 0.379, 0.0991, 0.2537], ["As", "4e", 0.1233, 0.5537, 0.2072]], "relaxed_in": "r²SCAN", "before_relaxation": {"source": "a calculated one from the Alexandria database", "space_group": "P2_1/c", "cell": {"a": 7.868, "b": 7.003, "c": 5.861, "beta": 90.76}, "sites": [["Pd", "4e", 0.0666, 0.2046, 0.0075], ["Pd", "4e", 0.3218, 0.7356, 0.4809], ["Bi", "4e", 0.38, 0.1002, 0.254], ["As", "4e", 0.1259, 0.5466, 0.2015]]}}, "values": {"formation_energy_eV_per_atom": -0.304, "energy_above_hull_meV_per_atom": 25, "cohesive_energy_eV_per_atom": 3.64, "band_gap_eV": 0.0, "states_at_fermi_level_per_eV_per_atom": 0.44, "unenhanced_sommerfeld_coefficient_mJ_per_K2_per_mol_of_atoms": 1.03, "density_g_per_cm3": 10.43, "volume_Å3_per_atom": 19.77, "magnetic_order": "none", "formation_energy_with_spin_orbit_eV_per_atom": -0.276, "band_gap_with_spin_orbit_eV": 0.0, "states_at_fermi_level_with_spin_orbit_per_eV_per_atom": 0.44, "dimensions_of_bonding": 3, "is_polar": false, "nearest_neighbours_Å": {"Pd–As": 2.52, "Pd–Bi": 2.84}, "neighbours": {"Pd1": "4 As at 2.53 to 2.69 Å, 2 Bi at 2.89 and 3.12 Å and 4 Pd (2 at 2.95, 1 at 3.12 and 1 at 3.15 Å)", "Pd2": "2 As at 2.52 and 2.58 Å (102° apart), 4 Bi (1 at 2.84, 2 at 2.87 and 1 at 3.00 Å) and 3 Pd (2 at 2.90 and 1 at 3.15 Å)", "Bi": "6 Pd at 2.84 to 3.12 Å and 1 As at 3.48 Å [1 more As at 3.75 Å]", "As": "6 Pd at 2.52 to 2.69 Å and 1 Bi at 3.48 Å"}, "shortest_distances_of_other_pairs_Å": {"Bi–Bi": 3.57}, "lowest_mixture_of_other_formulas": [{"formula": "PdBi", "space_group": "P6_3/mmc", "share_of_atoms": 0.5, "formation_energy_eV_per_atom": -0.298, "structure_is_from": "the Materials Project"}, {"formula": "PdAs2", "space_group": "Pa-3", "share_of_atoms": 0.273, "formation_energy_eV_per_atom": -0.345, "structure_is_from": "the Materials Project"}, {"formula": "Pd7As3", "space_group": "R-3", "share_of_atoms": 0.227, "formation_energy_eV_per_atom": -0.376, "structure_is_by_analogy": true}], "energy_above_that_mixture_meV_per_atom": 25}, "notes_on_the_results": {"notes": ["DFT reaches this structure both by itself and after a learned potential has taken the relaxation's first steps. No distortion of lower symmetry was looked for, except any that an order of spins or orbitals brings, so the crystal may be unstable against one.", "Through its 4 As, Pd1 shares edges with 5 Pd, and corners with 10 Pd (Pd–As–Pd 92 to 150°). Through its 2 As, Pd2 shares an edge with 1 Pd, and corners with 8 Pd (Pd–As–Pd 69 to 150°). That count leaves out Bi.", "The relaxed crystal is itself among the listed phases, one from Alexandria.", "No lower state came from starting with parallel spins."]}, "run_times": {"relaxation_and_ground_state": ["The learned potential PET-MAD, first guess at the structure, which DFT may not use (16 atoms): 10 s on 4 vCPUs (AMD EPYC).", "r²SCAN single point, 2 runs (16 atoms, 36 k-points, spin-polarised): 57 to 58 s each on 4 vCPUs (Intel Xeon).", "r²SCAN single point, 4 runs (16 atoms): from 9 s (120 k-points, light settings) to 33 s (280 k-points) on 16 vCPUs (Intel Xeon), summing to 92 s.", "r²SCAN relaxation, 2 runs (16 atoms): 9 s (48 k-points, 4 steps) and 30 s (120 k-points, 9 steps) on 16 vCPUs (Intel Xeon).", "r²SCAN single point with band energies (16 atoms, 144 k-points, bands at 218 k-points): 27 s on 16 vCPUs (Intel Xeon).", "r²SCAN single point with density of states (16 atoms, 60 k-points, 480-point k-mesh for the density of states): 26 s on 16 vCPUs (Intel Xeon).", "r²SCAN+SOC single point with density of states (16 atoms, 60 k-points, 480-point k-mesh for the density of states): 2.1 min on 16 vCPUs (Intel Xeon).", "Together these used 92 vCPU-minutes."]}}